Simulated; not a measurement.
{"formula": "KMgP3O9", "space_group": "P-6c2", "property": "quasiparticle band gap", "method": {"name": "G₀W₀ from r²SCAN, without phonons or spin–orbit coupling", "program": "dft", "known_error": "In our tests on 11 crystals to which it gave over 7 eV, G₀W₀ from r²SCAN missed the measured band gap by 0.45 eV on average and by up to 0.9, and was too wide in all five oxides and too narrow in three of four fluorides."}, "notes": ["Excitons absorb light below this gap: by some tens of meV in a covalent semiconductor, by up to several tenths of an eV in an oxide, and by 1 to 4 eV where molecular ions or separate groups, such as NO₂⁻ or VO₄³⁻, hold them.", "The DFT code gives the quasiparticle levels, and our own scripts extrapolate them in plane waves and k-points and interpolate them onto a denser mesh of k-points.", "The remaining notes are on the crystal's structure and ground state.", "A real form can lie above another if it is made at high pressure or temperature. DFT can also misrank two forms, as r²SCAN puts rutile above anatase, and hcp Co above bcc."], "values": {"band_gap_eV": 8.91, "gap_type": "indirect", "valence_top_at": "M", "conduction_bottom_at": "Γ", "least_direct_gap_eV": 9.15, "least_direct_gap_at": "Γ", "numerical_error_eV": 0.1, "quasiparticle_weight_at_valence_top": 0.82, "quasiparticle_weight_at_conduction_bottom": 0.88, "gap_between_the_same_states_in_r²SCAN_eV": 5.83, "gap_between_the_same_states_with_bare_exchange_eV": 15.6}, "structure": {"cell": {"a": 6.623, "c": 9.822}, "sites": [["K", "2a", 0, 0, 0], ["Mg", "2c", "1/3", "2/3", 0], ["P", "6k", 0.4416, 0.049, 0.25], ["O", "6k", 0.4275, 0.2839, 0.25], ["O", "12l", 0.0741, 0.4115, 0.12]], "relaxed_in": "r²SCAN", "starting_structure": "a measured one from the Crystallography Open Database"}, "ground_state": {"method": "r²SCAN", "program": "dft", "energy_above_hull_meV_per_atom": 6, "band_gap_eV": 5.83, "magnetic_order": "none"}, "notes_on_the_results": {"notes": ["On 18 k-points, with the screening and the empty bands cut off at 100 eV, G₀W₀'s gap is an unconverged 8.25 eV. Extrapolating the mesh, from 8 and 18 points, changes that by −0.01 eV. Extrapolating the basis, by runs with harder PAW files and cutoffs of up to 260 eV on a coarser mesh, and by a remainder that is fitted to higher cutoffs in small cells, changes it by +0.66 eV. An edge lies between the mesh's points, where the correction is interpolated. The numerical error is about ±0.10 eV, mostly from the basis.", "Leaving out phonons usually makes so wide a gap wider than the real one, but G₀W₀ itself can fall short here, and the two errors then partly cancel: against measured gaps with the phonons' narrowing removed, G₀W₀ from r²SCAN was 0.3 eV too narrow in MgO and 0.9 in LiF.", "The remaining notes are on the crystal's structure and ground state.", "The crystal lies 6 meV per atom above another structure of this formula, one from our own calculations in space group R3."]}, "run_times": {"this_property": ["G₀W₀@r²SCAN quasiparticle energies with their ground state, 3 runs (28 atoms): from 18 s (4 k-points, 935 bands, 100 eV screening cutoff) to 40 s (2×2×2 k-mesh, 935 bands, 100 eV screening cutoff) on 4 vCPUs (AMD EPYC), summing to 91 s.", "G₀W₀@r²SCAN quasiparticle energies with their ground state, 2 runs (28 atoms): 23 s (4 k-points, 1,883 bands, 165 eV screening cutoff) and 34 s (18 k-points, 935 bands, 100 eV screening cutoff) on 16 vCPUs (AMD EPYC).", "G₀W₀@r²SCAN quasiparticle energies with their ground state (28 atoms, 4 k-points, 3,639 bands, 260 eV screening cutoff): 41 s on 60 vCPUs (Intel Xeon).", "r²SCAN single point with band energies (28 atoms, 48 k-points, bands at 4 k-points): 18 s on 4 vCPUs (AMD EPYC).", "Together these used 63 vCPU-minutes."]}}